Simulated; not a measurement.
{"formula": "ZrTiGa", "space_group": "P6_3/mmc", "property": "Bader charges", "method": {"name": "r²SCAN, with Bader's analysis of the density", "program": "our DFT code", "known_error": "In our tests on over 100 crystals, our DFT code's and VASP's mean charges of an element differed by 0.01 e in the median, and by about 0.3 e at most, in perchlorates, where our DFT code's match a calculation with all the electrons."}, "notes": ["A Bader charge is not an oxidation state: in a salt it's usually smaller, and in an alloy it also counts how the atoms share the space.", "Our own script averages the atoms' charges, and gives any maximum of the density on a bond between two like atoms of a non-metal or metalloid to those atoms.", "Electrons between the atoms, as in an electride, count as an atom's unless the density has a maximum there."], "caution": "The crystal's structure or ground state is in some doubt; see the notes after the results.", "values": {"mean_charges_e": {"Zr": 0.76, "Ti": 0.87, "Ga": -1.63}, "mean_basin_volumes_Å3": {"Zr": 17.3, "Ti": 13.2, "Ga": 23.3}}, "structure": {"cell": {"a": 4.632, "c": 5.795}, "sites": [["Zr", "2a", 0, 0, 0], ["Ti", "2c", "1/3", "2/3", 0.25], ["Ga", "2d", "1/3", "2/3", 0.75]], "relaxed_in": "r²SCAN", "starting_structure": "a calculated one from the Alexandria database"}, "ground_state": {"method": "r²SCAN", "program": "our DFT code", "energy_above_hull_meV_per_atom": 70, "magnetic_order": "antiferromagnetic", "kind_of_order_is_decided_in_this_method": false}, "notes_on_the_results": {"notes": ["The remaining notes are on the crystal's structure and ground state.", "The crystal lies 70 meV per atom above another structure of this formula, one from Alexandria in space group P4/nmm.", "The magnetic order is undecided, since the lowest states are too close to rank with confidence. DFT often gives a metal weak moments that the real one lacks, so this one's may not be real."]}, "run_times": {"this_property": ["Our DFT code, r²SCAN single point with Bader charges (6 atoms, 1,089 k-points, spin-polarised): 2.3 min on 4 vCPUs (Intel Xeon)."]}}